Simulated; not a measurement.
{"formula": "BaWO4", "space_group": "I4_1/a", "property": "relaxed structure and ground state", "method": {"name": "B3LYP", "program": "dft", "in_general": "The crystal is relaxed with density functional theory in a plane-wave PAW code, using B3LYP, a hybrid functional that was fitted to molecules, with a fifth of exact exchange, with spin. DFT starts from a learned potential's guess (PET-MAD or PET-OMat) where that lies near the starting structure, and from the starting structure too where the guess goes far. A few collinear magnetic orders are tried wherever a moment survives, and the relaxation keeps the starting symmetry unless such an order lowers it. All this is at 0 K, for perfectly ordered crystals, without zero-point energy, spin–orbit coupling, a Hubbard U or long-range dispersion forces. Here r²SCAN relaxes each crystal first and searches its magnetic orders. B3LYP then relaxes it again on a coarser k-mesh, and its energy is corrected to the usual mesh by the change that r²SCAN shows between the two. In HSE06, where we tested it, that leaves an error of about 2 meV per atom in an insulator, and up to 20 in a metal. Where both functionals give a crystal no moments and a gap of over 0.15 eV, and r²SCAN shows that the coarser mesh displaces its structure, that is corrected in the same way."}, "structure": {"origin_choice": 2, "cell": {"a": 5.71, "c": 12.911}, "sites": [["Ba", "4a", 0, 0.25, 0.125], ["W", "4b", 0, 0.25, 0.625], ["O", "16f", 0.1205, 0.0196, 0.7021]], "relaxed_in": "B3LYP", "starting_structure": "a calculated one from the Materials Project", "before_relaxation": {"space_group": "I4_1/a", "origin_choice": 2, "cell": {"a": 5.667, "c": 12.739}, "sites": [["Ba", "4a", 0, 0.25, 0.125], ["W", "4b", 0, 0.25, 0.625], ["O", "16f", 0.1255, 0.0193, 0.7036]]}}, "values": {"volume_Å3_per_atom": 17.54, "density_g_per_cm3": 6.08, "formation_energy_eV_per_atom": -2.914, "band_gap_eV": 6.64, "least_direct_gap_eV": 6.65, "magnetic_order": "none"}, "notes_on_the_results": {"notes": ["Relaxed BaWO₄: space group I4_1/a, 12 atoms in the primitive cell, 17.54 Å³ per atom, 6.08 g/cm³", "Neighbours: Ba has 8 O (4 at 2.80 and 4 at 2.84 Å) [BaO₈ triangular dodecahedron]. W has 4 O at 1.79 Å [WO₄ tetrahedron]. O has 1 W at 1.79 Å and 2 Ba at 2.80 and 2.84 Å.", "Formation energy: −2.914 eV per atom, from bcc Ba (space group Im-3m), bcc W (space group Im-3m) and O₂ molecules.", "Magnetism: no moments.", "r²SCAN had relaxed the crystal to 16.84 Å³ per atom.", "Band gap (B3LYP): 6.64 eV, indirect, from Γ to the zone-boundary point k = (0, 0, 1). The least direct gap is 6.65 eV, at Γ. On this structure r²SCAN's gap is 5.25 eV, and its least direct gap is 5.26 eV. Here k is in the reciprocal axes of the conventional cell."]}, "run_times": {"this_calculation": ["r²SCAN single point, 2 runs (12 atoms): 15 s (4×4×4 k-mesh, spin-polarised) and 16 s (200 k-points) on 16 vCPUs (Intel Xeon).", "r²SCAN single point, 2 runs (12 atoms): 8 s (16 k-points) and 23 s (200 k-points) on 4 vCPUs (Intel Xeon).", "r²SCAN relaxation (12 atoms, 4×4×4 k-mesh, 4 steps): 15 s on 4 vCPUs (Intel Xeon 6975P-C).", "B3LYP relaxation (12 atoms, 16 k-points, 7 steps): 2.8 min on 16 vCPUs (Intel Xeon).", "r²SCAN single point with band energies, 2 runs (12 atoms, 4×4×4 k-mesh): 4 s (bands at 6 k-points) and 25 s (bands at 44 k-points) on 4 vCPUs.", "B3LYP single point with band energies (12 atoms, 32 k-points, bands at 1 k-point): 21 s on 16 vCPUs (Intel Xeon).", "Together these used 64 vCPU-minutes."]}}